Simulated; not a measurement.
{"formula": "AlCrW2O8", "space_group": "P2/c", "property": "lattice thermal conductivity", "of": {"temperature_K": 600}, "method": {"name": "the phonons' Boltzmann equation with three-phonon, four-phonon and isotope scattering but none by spins, and wave-like tunnelling between branches, on forces from r²SCAN+U", "program": "The DFT code, phono3py 4.13 and FourPhonon 1.3, with our own scripts for the force constants", "known_error": "In our test of r²SCAN near 300 K on 44 crystals that are bonded in three dimensions, it lay typically 13% above single crystals' measured values and 50% above polycrystals', and one in ten was off by a factor of 2. None of those was a metal or a magnet, or held hydrogen."}, "notes": ["Cr and W are ordered here on sites with like surroundings, over which a real sample may mix them at random. The conductivity is the ordered model's. Scattering by disorder is left out, so the disordered alloy's may be several times lower, above all where it mixes unlike masses.", "The conductivity is a mean over directions, for the perfect lattice as it is at 0 K, whether or not that survives to this temperature.", "The force constants were fitted to the forces in 36 randomly displaced supercells, with Born charges found by perturbation theory with PBEsol+U, on the crystal as relaxed in that, with a U of 2.8 eV on Cr and 6.2 eV on W.", "The strongest bonds set the cubic forces' share, which says little of a loosely held atom.", "The carriers' medians are weighted by the heat that each mode carries, and that of the free path needn't be the product of the other two. These medians follow whichever modes still carry the heat, so more scattering can raise them.", "Branches are counted from the lowest at each wavevector.", "The phonons' mesh has 315 wavevectors, and a listed mode's share of the heat is that of all its equivalent wavevectors together. The modes nearest Γ also stand for the longer waves that the mesh misses, so their shares, and those of the lowest frequencies, depend on the mesh.", "Tunnelling between branches is in the conductivity, and is left out of the shares of the heat and of the medians.", "The heat capacity and the diffusivity too are the vibrations' alone.", "Wavevectors q are in the reciprocal axes of the conventional cell.", "The values leave out spin–orbit coupling.", "The remaining notes are on the crystal's structure and ground state.", "The gap in r²SCAN+U may be too narrow, but a U on Mo or W can also open a gap in a crystal that is really a metal.", "The magnetic orders were compared without spin–orbit coupling, which is strong on W, and can change which is lowest.", "r²SCAN+U can choose the wrong magnetic order, or give one to a crystal that really has none."], "caution": "The crystal's structure or ground state is in some doubt; see the notes after the results.", "structure": {"cell": {"a": 4.989, "b": 5.464, "c": 10.265, "beta": 118.2}, "sites": [["Al", "2e", 0, 0.15, 0.25], ["Cr", "2f", 0.5, 0.8594, 0.25], ["W", "4g", 0.2602, 0.338, 0.0032], ["O", "4g", 0.2025, 0.384, 0.6101], ["O", "4g", 0.2095, 0.1169, 0.138], ["O", "4g", 0.2688, 0.1227, 0.8643], ["O", "4g", 0.2951, 0.3716, 0.3778]], "relaxed_in": "r²SCAN+U (U = 1 eV on Cr and 3 eV on W)", "starting_structure": "a calculated one from the Materials Project"}, "values": {"conductivity_W_per_m_K": 4.6, "conductivity_by_axis_W_per_m_K": {"a": 5.2, "b": 4.3, "c": 4.7}, "principal_conductivities_W_per_m_K": [4.3, 4.3, 5.2], "isotopically_pure_conductivity_W_per_m_K": 4.6, "conductivity_in_100_nm_grains_W_per_m_K": 3.6, "conductivity_by_axis_within_one_100_nm_grain_W_per_m_K": {"a": 4.1, "b": 3.4, "c": 3.6}, "frequency_below_which_heat_is_carried_in_100_nm_grains_cm-1": {"50%": 83, "90%": 306}, "percent_of_heat_by_the_lowest_three_branches_in_100_nm_grains": 61, "lattice_thermal_diffusivity_mm2_per_s": 1.3, "isochoric_heat_capacity_MJ_per_m3_K": 3.66, "heat_carriers": {"median_free_path_nm": 24, "median_speed_km_per_s": 3.2, "median_lifetime_ps": 6.7, "percent_of_heat_capacity_that_carries_half_the_heat": 0.61}, "frequency_below_which_heat_is_carried_cm-1": {"50%": 74, "90%": 262}, "percent_of_heat_by_frequency_cm-1": {"0 to 50": 26, "50 to 100": 45, "100 to 150": 13, "150 to 200": 3, "200 to 250": 3, "250 to 300": 3, "300 to 350": 3, "350 to 400": 1, "over 400": 4}, "percent_of_heat_by_branch": {"1": 23, "2": 22, "3": 25, "4": 5, "5": 3, "6": 1, "7 to 72": 21}, "modes_that_carry_the_most_heat": [{"branch": 3, "at": "q = (0, 0, 1/5)", "equivalent_wavevectors": 2, "frequency_cm-1": 47, "speed_km_per_s": 6.3, "lifetime_ps": 28, "percent_of_heat": 5.0}, {"branch": 3, "at": "q = (0, 1/7, 0)", "equivalent_wavevectors": 2, "frequency_cm-1": 58, "speed_km_per_s": 6.4, "lifetime_ps": 14, "percent_of_heat": 3.5}, {"branch": 3, "at": "q = (1/9, 0, 0)", "equivalent_wavevectors": 2, "frequency_cm-1": 58, "speed_km_per_s": 6.4, "lifetime_ps": 14, "percent_of_heat": 2.8}, {"branch": 2, "at": "q = (1/9, 1/7, 0)", "equivalent_wavevectors": 4, "frequency_cm-1": 48, "speed_km_per_s": 3.7, "lifetime_ps": 22, "percent_of_heat": 2.6}, {"branch": 1, "at": "q = (0, 1/7, 1/5)", "equivalent_wavevectors": 4, "frequency_cm-1": 37, "speed_km_per_s": 3.2, "lifetime_ps": 29, "percent_of_heat": 2.6}, {"branch": 2, "at": "q = (1/9, 0, −1/5)", "equivalent_wavevectors": 2, "frequency_cm-1": 31, "speed_km_per_s": 3.8, "lifetime_ps": 36, "percent_of_heat": 2.5}, {"branch": 3, "at": "q = (1/9, 1/7, −1/5)", "equivalent_wavevectors": 4, "frequency_cm-1": 81, "speed_km_per_s": 6.0, "lifetime_ps": 7.1, "percent_of_heat": 2.2}, {"branch": 3, "at": "q = (1/9, 1/7, 0)", "equivalent_wavevectors": 4, "frequency_cm-1": 77, "speed_km_per_s": 5.7, "lifetime_ps": 6.7, "percent_of_heat": 1.9}], "heat_capacity_weighted_anharmonic_linewidth_percent_of_frequency": 2.9, "cubic_forces_at_classical_thermal_displacements_percent_of_harmonic": 20, "four_phonon_percent_of_heat_carrying_phonons_scattering": 6, "tunnelling_percent_of_conductivity": 15}, "ground_state": {"method": "r²SCAN+U", "program": "dft", "energy_above_hull_meV_per_atom": 48, "magnetic_order": "antiferromagnetic"}, "notes_on_the_results": {"notes": ["The direction of the lowest principal value lies 13° from the normal to a and b.", "The forces are those of the antiferromagnetic state that was calculated, at 0 K. Its spins or orbitals then have less symmetry than the crystal, so the fit averages the force constants over their domains, and misses the harmonic forces by 2.1%. Heat that the spins carry is left out, and so is their scattering of phonons. That scattering would lower the lattice's part, above all where the spins are disordered. In our test at 300 K, MnF₂, MnO and MnTe, and NiO and Fe₂O₃ with a U, came out at 0.7 to 1.4 times their measured conductivities, but Cr₂O₃ at 3.4 times.", "The conductivity would be 6% higher without four-phonon scattering, and unchanged in the relaxation-time approximation.", "Our own correction for the longest sound waves, which phono3py's mesh samples poorly, gives 13% of the conductivity.", "The grains' walls are taken to scatter every phonon. The conductivity in grains includes 0.68 W/(m K) of tunnelling, which was calculated again with the walls' scattering added to the modes' widths. The values by axis within one grain include tunnelling.", "Tunnelling isn't calculated again for the mean values without four-phonon scattering and with one isotope of each element, but is held at 0.68 W/(m K).", "By the fitted force constants, the lowest optical mode at Γ is 111 cm⁻¹, moving the atoms mostly along a, with 91% of its kinetic energy on W; and the lowest mode of the waves that double the cell, at q = (0, 0, 1/2), is 63 cm⁻¹, with 70% of its kinetic energy on W and 19% on O. A mode can be low because its atoms are heavy, so these shares needn't show which atom is held most loosely.", "A separate calculation of its harmonic spectrum, by frozen waves, found no imaginary mode at its own wavevectors.", "The remaining notes are on the crystal's structure and ground state.", "A U works against bonds between atoms of Mo or W, and favours moments in their place. In this crystal, atoms of Mo or W have moments, and their polyhedra share edges or faces. Not all such neighbours really bond. But if these do, their moments, their couplings and the gap may be false, and a form with shorter bonds may be more stable. An oxide may also seem much more stable than it is: of 36 with such moments, the U lowered the energy above the hull in 28, and by over 100 meV per atom in 11."]}, "run_times": {"this_property": ["Drawing of randomly displaced supercells: 4 s on 4 vCPUs (Intel Xeon).", "r²SCAN+U single point, 40 runs (spin-polarised): from 50 s (144 atoms, 4 k-points) to 14 min (240 atoms, 2×2×2 k-mesh) on 16 vCPUs, summing to 2.4 h.", "PBEsol+U single point, 3 runs (48 atoms, spin-polarised): from 21 s (3×3×3 k-mesh) to 47 s (80 k-points) on 16 vCPUs, summing to 1.9 min.", "PBEsol+U search for the lowest filling of the orbitals (48 atoms, 6 k-points, spin-polarised, light settings): 4.6 min on 4 vCPUs (Intel Xeon).", "PBEsol+U relaxation (48 atoms, 3×3×3 k-mesh, spin-polarised, 7 steps): 43 s on 16 vCPUs (AMD EPYC).", "PBEsol+U single point with band energies, 2 runs (48 atoms, 80 k-points, spin-polarised): 87 s (bands at 30 k-points) and 4.6 min (bands at 88 k-points) on 16 vCPUs.", "PBEsol+U DFPT permittivity and Born charges with their ground state (48 atoms, 36 k-points, further k-points of its own for the field's response, spin-polarised): 3.4 min on 16 vCPUs (AMD EPYC).", "phono3py and FourPhonon, phonon Boltzmann transport with three-phonon scattering and randomly sampled four-phonon processes, after a fit of force constants to given forces (24 atoms, 315 three-phonon q-points): 8.4 min on 16 vCPUs (Intel Xeon).", "Together these used 44 vCPU-hours."]}}